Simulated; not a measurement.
{"formula": "Ca5Cu2Ir2O12", "space_group": "P1", "property": "relaxed structure and formation energy", "method": {"name": "r²SCAN", "program": "Our DFT code, and our DFT code for spin–orbit coupling, in r²SCAN's locally collinear form", "known_error": "On oxides and halides in our tests, it missed measured formation enthalpies by 0.07 eV per atom and volumes by 1% on average. Its competing phases and elements may have used any of our builds. Put on one zero, their energies agreed within 0.13 meV per atom in nine of ten, but about one magnetic run in fifty ended in another state."}, "notes": ["A learned potential took the relaxation's first steps, and DFT finished it. No distortion of lower symmetry was looked for, except any that an order of spins or orbitals brings, so the crystal may be unstable against one.", "The values with spin–orbit coupling rest on a further run, with no atom moved and the spins started along c. All the others leave it out. In our tests on six compounds, our DFT code and VASP differed by 0.01 eV per atom on average in the coupling's effect on the formation energy.", "The hull is built from a list of measured and predicted phases of these elements, in the same method. Most of those were relaxed by a learned potential and then loosely by DFT, which in a few left the potential's cell as it was.", "In our tests the cohesive energies of 22 transition metals missed by 0.4 eV per atom on average, and a compound carries its elements' errors in proportion.", "A label such as Ca1 counts that element's sites, in the structure's order.", "The formation energy is relative to fcc Ca, fcc Cu, fcc Ir and O₂ molecules.", "Our list of phases has no other structure of this formula, so none was compared.", "r²SCAN binds monovalent Cu in oxides too weakly against divalent Cu and the metal, by about 0.1 eV for each Cu atom in our test against measurement. So it makes Cu₂O unstable against CuO and Cu, though the real one is stable.", "The magnetic orders were compared without spin–orbit coupling, which is strong on Ir, and can change which is lowest.", "r²SCAN can choose the wrong magnetic order, or give one to a crystal that really has none."], "caution": "Some of these results are doubtful; see the notes after them.", "values": {"formation_energy_eV_per_atom": -1.959, "energy_above_hull_meV_per_atom": 91, "cohesive_energy_eV_per_atom": 5.13, "band_gap_eV": 0.38, "gap_is_direct": false, "least_direct_gap_eV": 0.49, "density_g_per_cm3": 5.59, "volume_Å3_per_atom": 12.79, "magnetic_order": "ferrimagnetic", "kind_of_order_is_decided_in_this_method": true, "net_moment_μB_per_formula_unit": 0.0, "formation_energy_with_spin_orbit_eV_per_atom": -1.971, "band_gap_with_spin_orbit_eV": 0.42, "dimensions_of_bonding": 3, "is_polar": true, "nearest_neighbours_Å": {"Ir–O": 1.89, "Cu–O": 1.93, "Ca–O": 2.28}, "neighbours": {"Ca1 and Ca2": "8 O at 2.29 to 2.81 Å", "Ca3": "8 O at 2.28 to 2.70 Å", "Ca4": "8 O at 2.31 to 2.65 Å", "Ca5": "8 O at 2.35 to 2.73 Å", "Cu1": "4 O (1 at 1.94, 1 at 1.95 and 2 at 1.97 Å) [CuO₄ square, angles 81 to 95°]", "Cu2": "5 O (4 at 1.93 to 2.04 and 1 at 2.75 Å) [CuO₄ square, angles 82 to 104°; 1 more O at 2.94 Å]", "Ir1 and Ir2": "6 O at 1.89 to 2.01 Å [IrO₆ octahedron, angles 79 to 104°]", "O1": "1 Ir at 1.91 Å and 3 Ca (1 at 2.35, 1 at 2.38 and 1 at 2.40 Å)", "O2, O4, O5 and O7": "1 Cu at 1.93 to 1.95 Å, 1 Ir at 1.96 to 2.01 Å (Cu–O–Ir 89 to 94°) and 3 Ca at 2.28 to 2.72 Å", "O3 and O9": "1 Cu at 1.97 to 2.04 Å, 1 Ir at 1.98 to 2.01 Å (Cu–O–Ir 88 to 92°) and 4 Ca at 2.29 to 2.81 Å", "O6": "1 Cu at 1.93 Å, 1 Ir at 1.98 Å (Cu–O–Ir 95°) and 3 Ca (1 at 2.31, 1 at 2.62 and 1 at 2.73 Å)", "O8 and O10": "1 Ir at 1.95 to 1.96 Å and 4 Ca at 2.35 to 2.65 Å", "O11": "1 Ir at 1.89 Å, 3 Ca (1 at 2.32, 1 at 2.48 and 1 at 2.55 Å) and 1 Cu at 2.75 Å", "O12": "1 Cu at 1.97 Å, 1 Ir at 2.00 Å (Cu–O–Ir 88°) and 3 Ca (1 at 2.40, 1 at 2.41 and 1 at 2.57 Å)"}, "shortest_distances_of_other_pairs_Å": {"Cu–Ir": 2.76, "Ca–Cu": 2.95, "Ca–Ir": 3.02, "Ca–Ca": 3.37}, "lowest_mixture_of_other_formulas": [{"formula": "Ca5Ir3O12", "space_group": "P-62m", "share_of_atoms": 0.476, "formation_energy_eV_per_atom": -2.159, "structure_is_from": "OQMD"}, {"formula": "Ca3IrO6", "space_group": "R-3", "share_of_atoms": 0.238, "formation_energy_eV_per_atom": -2.364, "structure_is_from": "OQMD"}, {"formula": "CaCu3O4", "space_group": "Pm-3n", "share_of_atoms": 0.229, "formation_energy_eV_per_atom": -1.402, "structure_is_from": "the Materials Project"}, {"formula": "Ca2CuO3", "space_group": "Immm", "share_of_atoms": 0.057, "formation_energy_eV_per_atom": -2.418, "structure_is_from": "the Materials Project"}], "energy_above_that_mixture_meV_per_atom": 91}, "structure": {"cell": {"a": 6.436, "b": 6.484, "c": 6.445, "alpha": 91.48, "beta": 92.32, "gamma": 90.63}, "sites": [["Ca", "1a", 0, 0, 0], ["Ca", "1a", 0.1329, 0.852, 0.4837], ["Ca", "1a", 0.4984, 0.117, 0.8649], ["Ca", "1a", 0.6455, 0.6166, 0.6951], ["Ca", "1a", 0.7968, 0.4846, 0.2004], ["Cu", "1a", 0.2163, 0.4745, 0.7552], ["Cu", "1a", 0.5594, 0.0037, 0.4099], ["Ir", "1a", 0.3883, 0.7275, 0.0896], ["Ir", "1a", 0.888, 0.2331, 0.5968], ["O", "1a", 0.1048, 0.6833, 0.1558], ["O", "1a", 0.1752, 0.178, 0.7144], ["O", "1a", 0.2963, 0.7671, 0.7917], ["O", "1a", 0.3531, 0.0189, 0.1841], ["O", "1a", 0.4348, 0.4486, 0.9693], ["O", "1a", 0.4965, 0.7126, 0.3812], ["O", "1a", 0.6001, 0.2873, 0.5042], ["O", "1a", 0.6725, 0.7974, 0.0196], ["O", "1a", 0.7818, 0.9488, 0.6357], ["O", "1a", 0.8199, 0.2993, 0.8843], ["O", "1a", 0.9455, 0.1555, 0.3204], ["O", "1a", 0.9781, 0.5264, 0.5623]], "relaxed_in": "r²SCAN", "before_relaxation": {"source": "a calculated one from the Materials Project", "space_group": "P1", "cell": {"a": 6.537, "b": 6.548, "c": 6.569, "alpha": 90.76, "beta": 91.88, "gamma": 91.11}, "sites": [["Ca", "1a", 0, 0, 0], ["Ca", "1a", 0.144, 0.8565, 0.483], ["Ca", "1a", 0.5032, 0.1251, 0.8588], ["Ca", "1a", 0.6532, 0.6202, 0.6997], ["Ca", "1a", 0.8094, 0.4852, 0.1961], ["Cu", "1a", 0.2093, 0.4876, 0.7754], ["Cu", "1a", 0.5832, 0.0017, 0.4019], ["Ir", "1a", 0.3955, 0.7319, 0.097], ["Ir", "1a", 0.9016, 0.2393, 0.5929], ["O", "1a", 0.1051, 0.6901, 0.1635], ["O", "1a", 0.1843, 0.1898, 0.7087], ["O", "1a", 0.3011, 0.7857, 0.8034], ["O", "1a", 0.3649, 0.0217, 0.1889], ["O", "1a", 0.4331, 0.4523, 0.9799], ["O", "1a", 0.5015, 0.7097, 0.3853], ["O", "1a", 0.6147, 0.2857, 0.504], ["O", "1a", 0.6823, 0.8006, 0.019], ["O", "1a", 0.8002, 0.9498, 0.6289], ["O", "1a", 0.8223, 0.304, 0.8818], ["O", "1a", 0.9599, 0.1657, 0.3116], ["O", "1a", 0.9824, 0.537, 0.5665]]}}, "notes_on_the_results": {"notes": ["Through its 8 O, each Ca shares faces with 2 to 4 Ca and 2 Ir, edges with 2 to 4 Ca and 0 to 3 Cu, and corners with 2 to 4 Ca, 1 to 5 Cu and 2 Ir. Through its 4 O, Cu1 shares edges with 3 Ca and 2 Ir, and corners with 7 Ca. Through its 5 O, Cu2 shares a face with 1 Ir, edges with 5 Ca and 1 Ir, and corners with 6 Ca. Through its 6 O, Ir1 shares faces with 5 Ca, edges with 2 Cu, and corners with 5 Ca. Through its 6 O, Ir2 shares faces with 5 Ca and 1 Cu, an edge with 1 Cu, and corners with 5 Ca.", "Its opposed Cu and Ir moments are equal, as in an antiferromagnet, and it counts as ferrimagnetic only because no symmetry relates their sites.", "The band gap is indirect, from the zone-boundary point k = (0.5, 0, −0.5) to the zone-boundary point k = (0, 0.5, 0). Both edges of the gap belong to the spin of the negative moments. The least direct gap within one spin lies at a point near k = (−0.13, 0.1, 0.08). Here k is in the reciprocal axes of the conventional cell.", "Without a U, the gap in r²SCAN of a compound with moments on an open d shell can be several times too narrow.", "The two runs' gaps are 0.44 eV with the coupling and 0.40 eV without it, and the gap that is given adds that change to the ground state's own. With the coupling, single spins ended up to 66° from their starting order and axis, so its changes include that.", "With spin–orbit coupling, Ir's spin density can point many ways within each atom, and r²SCAN has no unique form for that. The run with it takes the locally collinear form, which follows the spin's direction at each point. The gap and Ir's spin can depend strongly on that choice, and on the code. The projected form, which is our DFT code's default and takes only the spin along one axis, tends to give narrower gaps, and the multicollinear form wider ones. None is known to be the most accurate. We haven't tested this form's energies or densities of states against another code."]}, "run_times": {"relaxation_and_ground_state": ["The learned potential PET-MAD, first guess at the structure, which DFT may not use (21 atoms): 19 s on 4 vCPUs (AMD EPYC).", "Our DFT code, r²SCAN single point, 45 runs: from 17 s (21 atoms, 36 k-points, spin-polarised) to 2.5 min (21 atoms, 360 k-points, spin-polarised) on 16 vCPUs (AMD EPYC), summing to 34 min.", "Our DFT code, r²SCAN relaxation (21 atoms, 128 k-points, spin-polarised, 9 steps): 9.2 min on 16 vCPUs (AMD EPYC).", "Our DFT code, r²SCAN relaxation, 2 runs (spin-polarised, 6 steps): 63 s (21 atoms, 90 k-points) and 87 s (42 atoms, 40 k-points) on 16 vCPUs (AMD EPYC).", "Our DFT code, r²SCAN single point with band energies, 2 runs (21 atoms, 144 k-points, spin-polarised): 50 s (bands at 29 k-points) and 1.9 min (bands at 222 k-points) on 16 vCPUs (AMD EPYC).", "Our DFT code, r²SCAN single point with band energies (21 atoms, 48 k-points, bands at 18 k-points, spin-polarised): 49 s on 16 vCPUs (Intel Xeon).", "Our DFT code, r²SCAN+SOC single point with band energies (21 atoms, 48 k-points, bands at 18 k-points, with a search for the band edges over many further k-points): 7.2 min on 16 vCPUs (Intel Xeon).", "Together these used 15 vCPU-hours."]}}